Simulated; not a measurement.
{"formula": "La2PdAu3Sn4", "space_group": "P-4m2", "property": "optical response and colour of a metal", "method": {"name": "r²SCAN", "program": "dft", "known_error": "In our tests on 21 metals, its reflectance near 633 nm missed the measured one by 4 percentage points in the median, but by 19 to 28 in copper, TiN and AuAl₂, and in an earlier test by 38 in VN."}, "notes": ["The spectrum is that of independent particles, without local fields or spin–orbit coupling. The free electrons' damping isn't calculated, but taken as 0.1 eV. The transitions between bands are smeared by 0.1 eV, and their lifetimes, which would smooth peaks and dips, are left out.", "A reflectance is a flat surface's at normal incidence, and the colour is that of its mirror reflection in daylight. They and ε are means over polarisations. The film is free-standing and has that mean ε, and the sunlight is AM1.5G. The sphere is far smaller than the wavelength, and a value for a range is a mean over photon energy.", "r²SCAN puts the filled d bands of Au too high, so any transitions from them begin too low, in a true metal by some tenths of an eV. r²SCAN misplaces the f levels of La, so the transitions from or to them are unreliable.", "The lowest plasmon is taken as the first energy at which ε₁ rises through zero with an ε₂ under 2, or under 5 if that zero is sharp. The strongest peak of energy loss can lie far higher. Over 8 eV ε₁ often grazes zero, so the plasmon can be many eV wide, and another zero could have counted. Its energy hasn't been tested against measurement."], "values": {"unscreened_plasma_energy_of_free_electrons_eV": 4.39, "least_unscreened_plasma_energy_over_polarisations_eV": 3.34, "polarisation_of_plasmon_and_onset": "across c", "lowest_plasmon_eV": 11.92, "interband_onset_eV": null, "reflectance_percent": {"450 nm": 51, "550 nm": 54, "633 nm": 56, "650 nm": 56}, "permittivity_at_633_nm": {"ε1": -2.5, "ε2": 20}, "interband_ε2": {"0.5 eV": 55, "0.75 eV": 30, "1 eV": 21, "1.25 eV": 19, "1.5 eV": 26, "2 eV": 19, "3 eV": 12, "5 eV": 7.2}, "plasmonic_quality_−ε1/ε2_at_633_nm": 0.13, "colour_CIELAB": {"L*": 79, "a*": 0, "b*": 4, "C*": 4}, "sunlight_absorbed_by_an_opaque_piece_percent": 42, "daylight_through_a_10_nm_film_percent": 26, "width_of_hyperbolic_range_eV": 0.0, "absorption_of_a_small_sphere_in_water_um2_per_um3": {"400 to 700 nm": 17, "700 to 1350 nm": 6.2}, "mean_interband_ε2_from_800_to_2500_nm": 27}, "structure": {"cell": {"a": 4.643, "c": 11.17}, "sites": [["La", "2g", 0, 0.5, 0.2343], ["Pd", "1a", 0, 0, 0], ["Au", "1b", 0.5, 0.5, 0], ["Au", "2g", 0, 0.5, 0.6387], ["Sn", "1c", 0.5, 0.5, 0.5], ["Sn", "1d", 0, 0, 0.5], ["Sn", "2g", 0, 0.5, 0.876]], "relaxed_in": "r²SCAN", "starting_structure": "a calculated one from the Alexandria database"}, "ground_state": {"method": "r²SCAN", "program": "dft", "energy_above_hull_meV_per_atom": 20, "magnetic_order": "none"}, "notes_on_the_results": {"notes": ["The free electrons' plasma energy is 4.39 eV (4.8 across c and 3.3 along c). The plasmon is given for light polarised across c, where the crystal conducts best. That polarisation's ε₁ first rises through zero at 1.26 eV, but with an ε₂ of 23 that is too damped to count as a plasmon. The lowest zero that is sharp, or has little loss, is the plasmon at 11.92 eV.", "Up to 8 eV, the mean ε₂ of the transitions between bands has a local peak of 26 at 1.5 eV. For light polarised across c, the ε₂ of the transitions between bands is already over 1 at 0.3 eV, the lowest energy that is looked at, so no onset is given. A clear window, in which it stays under 1 just above the plasmon, is looked for only where the plasmon lies under 5 eV.", "At 633 nm, by axis, ε is −4.3 + 21i across c and 1.0 + 17i along c. Depending on the polarisation, it reflects 58% across c and 50% along c, a contrast of 8 points.", "The absorption of a small sphere of it in water has no strong, clear peak between 0.5 and 5 eV, but rises to 71 μm² per μm³ by 5 eV. The sphere's plasmon needs ε₁ near −3.5 and a small ε₂.", "From 2.91 eV to 3.88 eV, ε₁ is negative for one polarisation and positive for another, and that is the widest of several such stretches. But to count as hyperbolic it has to be larger in size than ε₂ in both, and no such range is 0.05 eV wide. Within that stretch it comes nearest at 3.16 eV, where ε is −3.3 + 11i across c and 1.7 + 11i along c."]}, "run_times": {"this_property": ["r²SCAN single point with independent-particle optics (10 atoms, 256 k-points, 128-point k-mesh for the optics, 175 bands, k·p interpolation between the k-points): 2.9 min on 4 vCPUs (AMD EPYC)."]}}